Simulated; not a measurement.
{"formula": "Gd2RuOsP2O2", "space_group": "P-4m2", "property": "orbital make-up of the electronic states", "method": {"name": "r²SCAN, with Löwdin's projections of the states", "program": "our DFT code", "known_error": "In our tests on 61 crystals, our DFT code and VASP agreed within 0.05 eV on a centre and 1 point on a share nine times in ten, but another choice of orbitals often changes a share by 10 to 60% of itself, and typically moves a centre by 0.1 eV, or by 0.3 for an early metal's d and 0.7 for a metal's p."}, "notes": ["Our DFT code projects the states on free atoms' orbitals, made orthogonal by Löwdin's method, and our own script averages over energy, so counts and shares are approximate.", "A shell's centre is the mean energy of the middle 80% of its filled states, over all its element's atoms, and its marks are the means around their 10% and 90% points. Its count includes its share of the bonds, so a formally empty shell has one too.", "What a shell has below the lowest energy that is counted, as in the 2s bands of N, O and F, is left out, so its count can be short.", "r²SCAN puts Gd's filled 4f states about 3 eV too high, and its empty ones too low.", "Energies are from the Fermi level, and states are counted down to −12 eV. A shell may have gaps between its marks, so its centre is a mean and needn't be a level. Weight in a distant band can pull a mark far out, and the centre too.", "Densities of states are of both spins, and are converged to about 5%, except beside narrow peaks and in dips. Those at the Fermi level are averaged over about 0.1 eV, so beside a steep edge they take in its tail.", "The rest of the states lies in shells that aren't named, such as most elements' outer s, or in no orbital, as between the atoms. Most metals' empty p shells aren't projected on, so their neighbours' counts and shares take in part of that weight.", "The d shell of Gd is wide enough to take in part of the neighbours' states, so its weight in the filled states and at the Fermi level can be too high.", "These states are calculated without spin–orbit coupling, which would split Gd 4f and Os 5d.", "The remaining notes are on the crystal's structure and ground state.", "r²SCAN can choose the wrong magnetic order in a metal."], "values": {"filled_shells": {"Gd 5d": {"electrons_per_atom": 1.4, "centre_eV": -4.37, "lower_mark_eV": -6.6, "upper_mark_eV": -1.7}, "Gd 4f": {"electrons_per_atom": 7.1, "centre_eV": -4.79, "lower_mark_eV": -5.2, "upper_mark_eV": -4.2}, "Ru 4d": {"electrons_per_atom": 7.5, "centre_eV": -2.75, "lower_mark_eV": -6.1, "upper_mark_eV": -0.6}, "Os 5d": {"electrons_per_atom": 7.2, "centre_eV": -3.03, "lower_mark_eV": -6.4, "upper_mark_eV": -0.7}, "P 3p": {"electrons_per_atom": 3.4, "centre_eV": -4.45, "lower_mark_eV": -6.3, "upper_mark_eV": -1.4}, "O 2p": {"electrons_per_atom": 4.8, "centre_eV": -4.2, "lower_mark_eV": -5.4, "upper_mark_eV": -2.9}}, "states_at_the_fermi_level_per_eV_per_atom": 0.23, "mean_states_per_eV_per_atom_in_ranges_from_the_fermi_level": {"−1.5 to 0 eV": 0.53, "−0.3 to 0 eV": 0.37, "0 to 0.3 eV": 0.17, "0 to 1.5 eV": 0.16}, "shares_at_the_fermi_level_percent": {"Ru 4d": 35, "Os 5d": 30, "P 3p": 15, "Gd 5d": 8, "O 2p": 2, "Gd 4f": 1, "the rest": 9}, "states_at_the_fermi_level_per_eV_per_atom_of_its_element": {"Gd 5d": 0.072, "Gd 4f": 0.008, "Ru 4d": 0.66, "Os 5d": 0.56, "P 3p": 0.14, "O 2p": 0.019}}, "structure": {"cell": {"a": 3.986, "c": 8.051}, "sites": [["Gd", "2g", 0, 0.5, 0.3625], ["Ru", "1a", 0, 0, 0], ["Os", "1b", 0.5, 0.5, 0], ["P", "2g", 0, 0.5, 0.8516], ["O", "1c", 0.5, 0.5, 0.5], ["O", "1d", 0, 0, 0.5]], "relaxed_in": "r²SCAN", "starting_structure": "a calculated one from the Open Quantum Materials Database"}, "ground_state": {"method": "r²SCAN", "program": "our DFT code", "energy_above_hull_meV_per_atom": 0, "magnetic_order": "antiferromagnetic"}, "notes_on_the_results": {"notes": ["Within 1.5 eV of the Fermi level the density of states, per eV and atom and averaged over about 0.1 eV, is highest (0.75) at −1.05 eV. It stays above half of that from −1.98 to −0.12 eV, which reaches beyond those 1.5 eV. Within 1.5 eV of the Fermi level it is lowest (0.12) at +0.55 eV."]}, "run_times": {"this_property": ["Our DFT code, r²SCAN single point with density of states (8 atoms, 405 k-points, 2,312-point k-mesh for the density of states, spin-polarised): 2.1 min on 16 vCPUs (Intel Xeon)."]}}